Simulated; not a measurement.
{"formula": "Y2Bi", "space_group": "Pnma", "property": "orbital make-up of the electronic states", "method": {"name": "r²SCAN+rVV10, with Löwdin's projections of the states", "program": "our DFT code", "known_error": "In our tests on 61 crystals, our DFT code and VASP agreed within 0.05 eV on a centre and 1 point on a share nine times in ten, but another choice of orbitals often changes a share by 10 to 60% of itself, and typically moves a centre by 0.1 eV, or by 0.3 for an early metal's d and 0.7 for a metal's p."}, "notes": ["Our DFT code projects the states on free atoms' orbitals, made orthogonal by Löwdin's method, and our own script averages over energy, so counts and shares are approximate.", "A shell's centre is the mean energy of the middle 80% of its filled states, over all its element's atoms, and its marks are the means around their 10% and 90% points. Its count includes its share of the bonds, so a formally empty shell has one too.", "Energies are from the Fermi level, and states are counted down to −17 eV. A shell may have gaps between its marks, so its centre is a mean and needn't be a level. Weight in a distant band can pull a mark far out, and the centre too.", "Densities of states are of both spins, and are converged to about 5%, except beside narrow peaks and in dips. Those at the Fermi level are averaged over about 0.1 eV, so beside a steep edge they take in its tail.", "The rest of the states lies in shells that aren't named, such as most elements' outer s, or in no orbital, as between the atoms. Most metals' empty p shells aren't projected on, so their neighbours' counts and shares take in part of that weight.", "The d shell of Y is wide enough to take in part of the neighbours' states, so its weight in the filled states and at the Fermi level can be too high.", "These states are calculated without spin–orbit coupling, which would split Bi 6p.", "The remaining notes are on the crystal's structure and ground state.", "r²SCAN+rVV10 can give a metal moments that are too large, or that the real one lacks, and can choose the wrong order."], "caution": "The crystal's structure or ground state is in some doubt; see the notes after the results.", "structure": {"cell": {"a": 7.97, "b": 4.479, "c": 9.933}, "sites": [["Y", "4c", 0.0556, 0.25, 0.1766], ["Y", "4c", 0.1317, 0.25, 0.5589], ["Bi", "4c", 0.2313, 0.25, 0.8648]], "relaxed_in": "r²SCAN+rVV10", "starting_structure": "a calculated one from the Alexandria database"}, "values": {"filled_shells": {"Y 4d": {"electrons_per_atom": 2.1, "centre_eV": -1.62, "lower_mark_eV": -5.6, "upper_mark_eV": -0.3}, "Bi 6s": {"electrons_per_atom": 1.6, "centre_eV": -11.47, "lower_mark_eV": -11.7, "upper_mark_eV": -10.8}, "Bi 6p": {"electrons_per_atom": 3.8, "centre_eV": -3.11, "lower_mark_eV": -4.3, "upper_mark_eV": -2.0}}, "states_at_the_fermi_level_per_eV_per_atom": 0.49, "mean_states_per_eV_per_atom_in_ranges_from_the_fermi_level": {"−1.5 to 0 eV": 0.67, "−0.3 to 0 eV": 0.51, "0 to 0.3 eV": 0.58, "0 to 1.5 eV": 0.76}, "shares_at_the_fermi_level_percent": {"Y 4d": 85, "Bi 6p": 6, "Bi 6s": 1, "the rest": 9}, "states_at_the_fermi_level_per_eV_per_atom_of_its_element": {"Y 4d": 0.62, "Bi 6s": 0.01, "Bi 6p": 0.082}}, "ground_state": {"method": "r²SCAN+rVV10", "program": "our DFT code", "energy_above_hull_meV_per_atom": 47, "magnetic_order": "ferromagnetic"}, "notes_on_the_results": {"notes": ["Within 1.5 eV of the Fermi level the density of states, per eV and atom and averaged over about 0.1 eV, is highest (1.31) at −0.50 eV. It stays above half of that from −1.03 to −0.23 eV. Within 1.5 eV of the Fermi level it is lowest (0.008) at −1.40 eV.", "The remaining notes are on the crystal's structure and ground state.", "Another structure of this formula, one from OQMD in space group P4/nmm, lies 46 meV per atom below the crystal."]}, "run_times": {"this_property": ["Our DFT code, r²SCAN+rVV10 single point with density of states (12 atoms, 160 k-points, 945-point k-mesh for the density of states, spin-polarised): 3.1 min on 16 vCPUs (Intel Xeon)."]}}